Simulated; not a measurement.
{"material": "HfO2 with Gd on 3.12% of the cation sites and F on 1.56% of the anion sites, stress-free", "wanted": "its permittivity, stiffness and piezoelectric constants", "series": ["Fluorite oxides with 1 Gd on cation sites and 1 F on anion sites, in a cell of 32 formula units, stress-free: the host changes", "HfO2 with 1 X on cation sites and 1 F on anion sites, in a cell of 32 formula units, stress-free: the element X changes", "HfO2 with n Gd on cation sites and n F on anion sites, in a cell of 32 formula units, stress-free: the number n changes"], "method": "Plane-wave PAW DFT in our DFT code, at 0 K, in a neutral periodic cell of 32 formula units, Hf31GdO63F, with a smooth cutoff centred at 570 eV (510 in HSE06). Structures were searched with the learned potential PET-MAD, and relaxed on the forces of r²SCAN+rVV10. The cations are in one fixed quasi-random arrangement. Vacancies and guest anions are on the lowest sites that a search of each stress-free phase found. The search for the tetragonal phase leans against forms in which Hf and Zr lose their eighth bond, so such a form can lie lower. The cell's edges are relaxed and its angles held, but for the monoclinic one. The 4f shell of Gd is held in the core. Values in r²SCAN, PBEsol, LDA and HSE06 are each relaxed again in that functional, on its own lattice. Gaps are between the last filled and the first empty level on four k-points that include Γ, after a search for lower electronic states. Optical permittivities and Born charges are by perturbation theory, on k-points that our DFT code refines. The ions' harmonic response, the stiffness and the Berry phases are by finite differences on the k-point (¼, ¼, ¼), and in HSE06 on those four points.", "definitions": "Permittivities are relative and at fixed strain, stiffnesses are at fixed field, and piezoelectric constants are the proper ones. All are those of one domain, with no part from moving walls, hopping defects or a change of phase. Axes 1, 2 and 3 are x, y and z, which lie along or near each cell's a, b and c. In the polar phase a is the long axis, and c points along the polarisation as counted from the fluorite structure. The tetragonal phase has a cell like the fluorite's, and its fourfold axis is that of its largest shift, which is usually a. d33f is along c, with the plane across it clamped. A mean is a third of the trace. The effective polar frequency is that at which one vibration with all the Born charges' strength would give the ions' part of the permittivity. The shifts are means along axis 3, for a field or a strain along it, and linearity is tested only there. Coordinations are Hoppe's effective ones.", "known_errors": ["Mean errors of r²SCAN+rVV10 against measurements at room temperature, with marks that were set beforehand: monoclinic and polar fluorites' static permittivity, 17% on 4 values (mark 25%); bulk yttria-stabilised zirconia's static permittivity, 21% on 4 values (mark 20%) and 44% on 1 change with doping, which misses; doped tetragonal and cubic films' static permittivity, 41% on 6 values (mark 25%), which misses; yttria-stabilised zirconia's optical permittivity, 9% on 1 value (mark 10%).", "For HfO2 and its alloys alone, the sizes were off by these amounts: static permittivity −31 to +145% (8 values).", "For ZrO2 and its alloys alone, the sizes were off by these amounts: static permittivity −11 to +27% (6 values); optical permittivity +9% (1 value).", "Laboratories differ by up to about half on these permittivities. Stiffnesses, piezoelectric constants, strained films and uncompensated vacancies weren't checked against measurements.", "Against denser k-meshes, in one or two doped cells, the semilocal permittivities, stiffnesses and e33 moved by 0.2% at most, and the shears' e by under 2%, but the one k-point splits tetragonal HfO2's two equal principal values by up to 6%.", "In 16 polar cells VASP, along our DFT code's patterns of shifts, differed on average by 2.9% in the ions' part of ε33, 3.7% in e33 and 0.6% in C33.", "In 3 doped hafnias, the standard deviation between two or three quasi-random arrangements was 0 to 2% in the monoclinic phase's mean static permittivity, 1 to 5% in the polar one's, 18 to 39% in the tetragonal one's and 7 to 43% in e33.", "In 5 doped zirconias, the standard deviation between two or three quasi-random arrangements was 0 to 1% in the monoclinic phase's mean static permittivity, 1 to 10% in the polar one's, 2 to 7% in the tetragonal one's and 3 to 32% in e33."], "doubts": ["Some of these results are doubtful; see the notes after them."], "phases": {"polar orthorhombic (Pca2₁)": {"mean_static_permittivity": {"r²SCAN+rVV10": 20.9, "r²SCAN": 21.6, "PBEsol": 22.2, "LDA": 21.0, "HSE06": 20.8}, "static_permittivity_11_22_33": {"r²SCAN+rVV10": [18.6, 22.6, 21.5], "r²SCAN": [19.1, 23.5, 22.2], "PBEsol": [19.8, 24.4, 22.4], "LDA": [18.9, 23.1, 21.0], "HSE06": [18.3, 22.4, 21.6]}, "mean_optical_permittivity": {"r²SCAN+rVV10": 4.69, "r²SCAN": 4.66, "PBEsol": 5.09, "LDA": 5.11, "HSE06": 4.38}, "e33_C_per_m2": {"r²SCAN+rVV10": -1.41, "r²SCAN": -1.29, "PBEsol": -1.33, "LDA": -1.46, "HSE06": -1.3}, "e31_C_per_m2": {"r²SCAN+rVV10": -1.55, "r²SCAN": -1.81, "PBEsol": -1.53, "LDA": -1.25, "HSE06": -1.85}, "e32_C_per_m2": {"r²SCAN+rVV10": -1.44, "r²SCAN": -1.45, "PBEsol": -1.4, "LDA": -1.35, "HSE06": -1.4}, "e15_C_per_m2": {"r²SCAN+rVV10": -0.23, "r²SCAN": -0.29, "PBEsol": -0.23, "LDA": -0.16, "HSE06": -0.31}, "e24_C_per_m2": {"r²SCAN+rVV10": 0.63, "r²SCAN": 0.62, "PBEsol": 0.67, "LDA": 0.71, "HSE06": 0.53}, "d33_pm_per_V": {"r²SCAN+rVV10": -2.2, "r²SCAN": -1.7, "PBEsol": -2.1, "LDA": -2.6, "HSE06": -1.7}, "d31_pm_per_V": {"r²SCAN+rVV10": -2.5, "r²SCAN": -3.6, "PBEsol": -2.6, "LDA": -1.4, "HSE06": -3.9}, "d32_pm_per_V": {"r²SCAN+rVV10": -1.8, "r²SCAN": -1.7, "PBEsol": -1.9, "LDA": -1.8, "HSE06": -1.5}, "d15_pm_per_V": {"r²SCAN+rVV10": -2.4, "r²SCAN": -3.3, "PBEsol": -2.6, "LDA": -1.6, "HSE06": -3.5}, "d24_pm_per_V": {"r²SCAN+rVV10": 6.6, "r²SCAN": 6.6, "PBEsol": 7.6, "LDA": 7.5, "HSE06": 5.5}, "d33f_pm_per_V": {"r²SCAN+rVV10": -3.54, "r²SCAN": -3.22, "PBEsol": -3.49, "LDA": -3.7, "HSE06": -3.2}, "C11_C22_C33_GPa": {"r²SCAN+rVV10": [402, 411, 399], "r²SCAN": [378, 410, 402], "PBEsol": [383, 393, 383], "LDA": [421, 412, 396], "HSE06": [371, 416, 407]}, "C23_C13_C12_GPa": {"r²SCAN+rVV10": [134, 118, 157], "r²SCAN": [133, 110, 146], "PBEsol": [131, 117, 151], "LDA": [140, 134, 171], "HSE06": [133, 105, 142]}, "C44_C55_C66_GPa": {"r²SCAN+rVV10": [97, 96, 137], "r²SCAN": [95, 90, 132], "PBEsol": [89, 89, 129], "LDA": [94, 98, 139], "HSE06": [97, 88, 131]}, "Hill_bulk_and_shear_moduli_GPa": {"r²SCAN+rVV10": [225, 118], "r²SCAN": [218, 115], "PBEsol": [217, 110], "LDA": [235, 117], "HSE06": [217, 115]}, "gap_eV": {"r²SCAN+rVV10": 4.94, "r²SCAN": 4.95, "PBEsol": 4.35, "LDA": 4.33, "HSE06": 6.1}, "lattice_constants_A": {"r²SCAN+rVV10": [5.242, 5.031, 5.059], "r²SCAN": [5.258, 5.044, 5.075], "PBEsol": [5.239, 5.031, 5.057], "LDA": [5.192, 4.99, 5.013], "HSE06": [5.257, 5.047, 5.078]}, "what_explains_them_in_r²SCAN+rVV10": {"volume_per_cation_site_A3": 33.36, "density_g_per_cm3": 10.45, "by_element": {"Gd": {"coordination": 6.9, "bond_A": 2.273, "bader_charge_e": 2.22, "mean_born_charge_e": 4.03, "shift_against_O_pm_per_MV_per_cm": 0.84, "shift_against_O_pm_per_percent_of_strain": -1.89}, "Hf": {"coordination": 6.8, "bond_A": 2.132, "bader_charge_e": 2.73, "mean_born_charge_e": 5.19, "shift_against_O_pm_per_MV_per_cm": 0.67, "shift_against_O_pm_per_percent_of_strain": -1.0}, "O": {"coordination": 3.4, "bond_A": 2.133, "bader_charge_e": -1.37, "mean_born_charge_e": -2.59}, "F": {"coordination": 3.0, "bond_A": 2.197, "bader_charge_e": -0.82, "mean_born_charge_e": -1.56, "shift_against_O_pm_per_MV_per_cm": -0.55, "shift_against_O_pm_per_percent_of_strain": 2.14}}, "largest_shear_stress_that_the_held_shape_leaves_GPa": 0.5, "anions'_mean_polar_shift_A": 0.285, "vacancies'_and_guest_anions'_sites": [{"what": "F", "bonded_sites": ["Gd", "Hf", "Hf"], "nearest_dopant_A": 2.0}], "effective_polar_frequency_per_cm": 308, "ions'_part_of_the_permittivity_33": {"linear": 16.9, "between fields of ±1 MV/cm": 16.9}, "with_the_ions_clamped": {"e33_C_per_m2": 0.6, "C33_GPa": 447}, "ions'_part_of_e33_C_per_m2": {"linear": -2.02, "between strains of ±0.5%": -2.02}}}, "tetragonal (P4₂/nmc)": {"mean_static_permittivity": {"r²SCAN+rVV10": 93.6, "PBEsol": 106.8, "LDA": 61.5}, "static_permittivity's_principal_values": {"r²SCAN+rVV10": [17.6, 118.8, 144.4], "PBEsol": [18.9, 129.3, 172.0], "LDA": [18.6, 74.3, 91.5]}, "mean_optical_permittivity": {"r²SCAN+rVV10": 4.72, "PBEsol": 5.12, "LDA": 5.17}, "gap_eV": {"r²SCAN+rVV10": 5.15, "PBEsol": 4.53, "LDA": 4.44}, "lattice_constants_A": {"r²SCAN+rVV10": [5.189, 5.062, 5.061], "PBEsol": [5.181, 5.059, 5.059], "LDA": [5.112, 5.017, 5.017]}, "share_of_Hf_and_Zr_with_eight_bonds_of_those_that_vacancies_allow": {"r²SCAN+rVV10": 1.0, "PBEsol": 1.0, "LDA": 1.0}, "no_value": {"r²SCAN+rVV10": "It's unstable against some strain, so nothing that rests on its stiffness is given.", "r²SCAN": "It distorted past our own limits for counting it as that phase. It ended 0.30 Å rms from the pure tetragonal phase, with 0 atoms over 0.7 Å from its sites, and 32% of the way to the antipolar phase.", "HSE06": "It distorted past our own limits for counting it as that phase. It ended 0.31 Å rms from the pure tetragonal phase, with 0 atoms over 0.7 Å from its sites, and 33% of the way to the antipolar phase."}, "what_explains_them_in_r²SCAN+rVV10": {"volume_per_cation_site_A3": 33.23, "density_g_per_cm3": 10.49, "by_element": {"Gd": {"coordination": 7.6, "bond_A": 2.304, "bader_charge_e": 2.23, "mean_born_charge_e": 4.04, "shift_against_O_pm_per_MV_per_cm": 4.38}, "Hf": {"coordination": 6.5, "bond_A": 2.136, "bader_charge_e": 2.74, "mean_born_charge_e": 5.26, "shift_against_O_pm_per_MV_per_cm": 5.7}, "O": {"coordination": 3.3, "bond_A": 2.139, "bader_charge_e": -1.37, "mean_born_charge_e": -2.62}, "F": {"coordination": 3.0, "bond_A": 2.23, "bader_charge_e": -0.82, "mean_born_charge_e": -1.61, "shift_against_O_pm_per_MV_per_cm": -20.54}}, "largest_shear_stress_that_the_held_shape_leaves_GPa": 0.2, "anions'_mean_tetragonal_shift_along_a_b_c_A": [0.27, 0.03, 0.02], "vacancies'_and_guest_anions'_sites": [{"what": "F", "bonded_sites": ["Gd", "Hf", "Hf", "Hf"], "nearest_dopant_A": 2.1}], "effective_polar_frequency_per_cm": 132, "ions'_part_of_the_permittivity_33": {"linear": 139.0, "between fields of ±1 MV/cm": 138.6}}}, "monoclinic (P2₁/c)": {"mean_static_permittivity": {"r²SCAN+rVV10": 17.2, "r²SCAN": 17.6, "PBEsol": 18.1, "LDA": 17.3, "HSE06": 16.9}, "static_permittivity's_principal_values": {"r²SCAN+rVV10": [14.2, 18.0, 19.5], "r²SCAN": [14.6, 18.3, 19.9], "PBEsol": [14.9, 18.8, 20.6], "LDA": [14.2, 18.0, 19.8], "HSE06": [14.3, 17.5, 19.0]}, "mean_optical_permittivity": {"r²SCAN+rVV10": 4.54, "r²SCAN": 4.51, "PBEsol": 4.9, "LDA": 4.93, "HSE06": 4.23}, "Hill_bulk_and_shear_moduli_GPa": {"r²SCAN+rVV10": [188, 102]}, "gap_eV": {"r²SCAN+rVV10": 4.61, "r²SCAN": 4.62, "PBEsol": 4.0, "LDA": 3.97, "HSE06": 5.75}, "lattice_constants_A": {"r²SCAN+rVV10": [5.271, 5.105, 5.194], "r²SCAN": [5.307, 5.13, 5.191], "PBEsol": [5.283, 5.112, 5.186], "LDA": [5.227, 5.064, 5.15], "HSE06": [5.315, 5.143, 5.184]}, "what_explains_them_in_r²SCAN+rVV10": {"angles_deg": [90.0, 90.0, 99.2], "volume_per_cation_site_A3": 34.5, "density_g_per_cm3": 10.105, "by_element": {"Gd": {"coordination": 6.9, "bond_A": 2.265, "bader_charge_e": 2.21, "mean_born_charge_e": 3.97, "shift_against_O_pm_per_MV_per_cm": 0.44}, "Hf": {"coordination": 6.7, "bond_A": 2.127, "bader_charge_e": 2.72, "mean_born_charge_e": 5.13, "shift_against_O_pm_per_MV_per_cm": 0.5}, "O": {"coordination": 3.4, "bond_A": 2.13, "bader_charge_e": -1.36, "mean_born_charge_e": -2.56}, "F": {"coordination": 2.9, "bond_A": 2.186, "bader_charge_e": -0.8, "mean_born_charge_e": -1.53, "shift_against_O_pm_per_MV_per_cm": -0.06}}, "largest_shear_stress_that_the_held_shape_leaves_GPa": 0.5, "vacancies'_and_guest_anions'_sites": [{"what": "F", "bonded_sites": ["Gd", "Hf", "Hf"], "nearest_dopant_A": 2.0}], "effective_polar_frequency_per_cm": 343, "ions'_part_of_the_permittivity_33": {"linear": 13.3, "between fields of ±1 MV/cm": 13.4}}}}, "changes": {"from": "HfO2, stress-free", "the polar phase's mean static permittivity": {"r²SCAN+rVV10": 0.0, "r²SCAN": 0.0, "PBEsol": -0.1, "LDA": -0.1, "HSE06": 0.0, "methods_agree_on_the_sign": "too close to tell"}, "the polar phase's e33, in C/m²": {"r²SCAN+rVV10": -0.01, "r²SCAN": -0.02, "PBEsol": 0.01, "LDA": 0.01, "HSE06": 0.0, "methods_agree_on_the_sign": "too close to tell"}, "the polar phase's d33 with its plane clamped, in pm/V": {"r²SCAN+rVV10": -0.12, "r²SCAN": -0.12, "PBEsol": -0.07, "LDA": -0.06, "HSE06": -0.09, "methods_agree_on_the_sign": "yes"}, "the tetragonal phase's mean static permittivity": {"r²SCAN+rVV10": 14.0, "PBEsol": 21.4, "LDA": 5.3, "methods_agree_on_the_sign": "yes"}, "the monoclinic phase's mean static permittivity": {"r²SCAN+rVV10": -0.1, "r²SCAN": 0.0, "PBEsol": -0.1, "LDA": -0.2, "HSE06": -0.1, "methods_agree_on_the_sign": "too close to tell"}}, "r²SCAN+rVV10_structure_of_the_polar_phase": {"cell_A": [[10.484, 0.0, 0.0], [0.0, 10.062, 0.0], [0.0, 0.0, 10.118]], "fractional_positions": {"Gd": "0.9848 0.9866 0.9962", "Hf": "0.9832 0.9912 0.4997; 0.0156 0.7558 0.7480; 0.0157 0.7585 0.2500; 0.9841 0.4906 0.9995; 0.9820 0.4927 0.5028; 0.0161 0.2585 0.7479; 0.0136 0.2669 0.2611; 0.7651 0.9901 0.7469; 0.7658 0.9914 0.2501; 0.7330 0.7587 0.0008; 0.7340 0.7589 0.4992; 0.7655 0.4898 0.7513; 0.7660 0.4927 0.2488; 0.7319 0.2580 0.0004; 0.7316 0.2577 0.4999; 0.4830 0.9912 0.9998; 0.4828 0.9904 0.5005; 0.5166 0.7577 0.7501; 0.5162 0.7602 0.2503; 0.4863 0.4932 0.9995; 0.4840 0.4915 0.4997; 0.5167 0.2571 0.7495; 0.5163 0.2584 0.2503; 0.2652 0.9886 0.7510; 0.2661 0.9909 0.2515; 0.2350 0.7565 0.9991; 0.2334 0.7590 0.4995; 0.2666 0.4911 0.7482; 0.2671 0.4929 0.2505; 0.2423 0.2653 0.9984; 0.2348 0.2580 0.4994", "O": "0.8623 0.8479 0.8684; 0.8829 0.8539 0.6227; 0.8677 0.8564 0.3759; 0.8740 0.8445 0.1298; 0.9346 0.5851 0.8171; 0.8154 0.5896 0.5701; 0.9338 0.5886 0.3200; 0.8143 0.5854 0.0656; 0.8669 0.3521 0.8761; 0.8817 0.3543 0.6251; 0.8663 0.3558 0.3769; 0.8864 0.3552 0.1271; 0.9291 0.0901 0.8009; 0.8124 0.0864 0.5613; 0.9358 0.0903 0.3150; 0.8091 0.0945 0.0753; 0.6157 0.8943 0.8751; 0.6317 0.8935 0.6240; 0.6162 0.8949 0.3752; 0.6307 0.8970 0.1248; 0.6816 0.6575 0.8194; 0.5659 0.6601 0.5683; 0.6845 0.6613 0.3180; 0.5660 0.6608 0.0704; 0.6159 0.3941 0.8744; 0.6326 0.3942 0.6250; 0.6168 0.3956 0.3748; 0.6340 0.3945 0.1252; 0.6814 0.1586 0.8197; 0.5651 0.1594 0.5700; 0.6820 0.1611 0.3196; 0.5605 0.1626 0.0680; 0.3686 0.8535 0.8753; 0.3822 0.8544 0.6253; 0.3668 0.8548 0.3754; 0.3844 0.8566 0.1251; 0.4336 0.5889 0.8193; 0.3160 0.5891 0.5687; 0.4345 0.5901 0.3191; 0.3169 0.5882 0.0692; 0.3679 0.3550 0.8736; 0.3835 0.3539 0.6238; 0.3665 0.3555 0.3737; 0.3855 0.3569 0.1239; 0.4305 0.0902 0.8197; 0.3148 0.0890 0.5696; 0.4330 0.0899 0.3203; 0.3092 0.0902 0.0693; 0.1245 0.8835 0.8672; 0.1320 0.8953 0.6224; 0.1166 0.8954 0.3750; 0.1393 0.8873 0.1292; 0.1825 0.6537 0.8196; 0.0665 0.6601 0.5687; 0.1837 0.6600 0.3201; 0.0652 0.6593 0.0687; 0.1180 0.3913 0.8773; 0.1334 0.3939 0.6261; 0.1170 0.3979 0.3787; 0.1352 0.3929 0.1275; 0.1777 0.1541 0.8285; 0.0656 0.1629 0.5652; 0.1826 0.1625 0.3165", "F": "0.0658 0.1741 0.0750"}}, "notes_on_the_results": {"doubts": ["In r²SCAN+rVV10 the tetragonal cell would deform if it were wholly free, so its permittivity is only that of a held cell. The other methods weren't tested for that.", "The methods disagree widely on the tetragonal phase's mean static permittivity: from 61.5 to 106.8."]}, "run_times": ["one phase's search with PET-MAD, and its r²SCAN+rVV10 relaxations in our DFT code, 6 runs (96 atoms): 734 to 2,374 s each on 8 vCPUs (AMD EPYC, Intel Xeon).", "r²SCAN+rVV10 relaxations and responses to fields and strains, for 3 phases, in our DFT code (96 atoms): 7,070 s on 16 vCPUs (Intel Xeon).", "the phases relaxed again in r²SCAN, in our DFT code, with steps from PET-MAD (96 atoms): 647 s on 8 vCPUs (AMD EPYC).", "r²SCAN relaxations and responses to fields and strains, for 2 phases, in our DFT code (96 atoms): 2,037 s on 16 vCPUs (AMD EPYC).", "the phases relaxed again in PBEsol, in our DFT code, with steps from PET-MAD (96 atoms): 436 s on 8 vCPUs (AMD EPYC).", "PBEsol relaxations and responses to fields and strains, for 3 phases, in our DFT code (96 atoms): 1,615 s on 16 vCPUs (AMD EPYC).", "the phases relaxed again in LDA, in our DFT code, with steps from PET-MAD (96 atoms): 255 s on 8 vCPUs (Intel Xeon).", "LDA relaxations and responses to fields and strains, for 3 phases, in our DFT code (96 atoms): 1,934 s on 16 vCPUs (AMD EPYC).", "HSE06 relaxations and responses to fields and strains, for 3 phases, in our DFT code (96 atoms): 525 s on one H100."]}